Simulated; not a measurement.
{"formula": "LaPt2", "space_group": "Fd-3m", "property": "surface energy and work function", "of": {"face": "(1 1 0)", "terminations": ["Pt, with LaPt at 1.38 Å beneath it as cut", "LaPt, with Pt at 1.38 Å beneath it as cut"]}, "method": {"name": "r²SCAN on a slab", "program": "dft", "known_error": "In our r²SCAN tests, work functions were 0.2 eV too low on average and up to 0.7 (37 faces of 16 crystals), and five elements' mean surface energies within 21% of measurement; compounds' are untested."}, "notes": ["The surface stress is rough: in our test on one face of a metal, it went from 0.8 to 1.9 N/m with the mesh and the thickness.", "The cut breaks 32.4 La–Pt (3.24 Å), 13.9 Pt–Pt (2.77 Å) and 4.6 La–La (3.39 Å) bonds per nm², for the two new faces together.", "The slab's two sides differ, so its energy and stress are their means, and any pair of numbers is in the order of the terminations.", "The slab is bare and stoichiometric. A learned potential (PET-OMat) chose its cut and starting positions, from which r²SCAN relaxed it, with its middle held. A reconstruction may have been missed, and no other thickness was tried.", "The values leave out spin–orbit coupling."], "values": {"mean_surface_energy_J_per_m2": 1.43, "work_function_eV": [4.09, 2.61], "mean_tensile_surface_stress_averaged_over_directions_N_per_m": 0.7, "outer_atoms_move_out_from_slab_middle_A": [{"Pt": -0.22}, {"La": 0.03, "Pt": -0.41}]}, "structure": {"origin_choice": 2, "cell": {"a": 7.823}, "sites": [["La", "8a", 0.125, 0.125, 0.125], ["Pt", "16d", 0.5, 0.5, 0.5]], "relaxed_in": "r²SCAN", "starting_structure": "a measured one from the Crystallography Open Database", "slab": {"atoms": 30, "thickness_A": 13.8, "surface_cell": {"a": 5.53, "b": 7.82, "gamma": 90.0}}}, "ground_state": {"method": "r²SCAN", "program": "dft", "energy_above_hull_meV_per_atom": 10, "magnetic_order": "none"}, "notes_on_the_results": {"notes": ["Another cut of this face gives 1.38 J/m².", "Another cut of this face gives 1.34 J/m²."]}, "run_times": {"this_property": ["The learned potential PET-OMat, first guess at the structure, which DFT may not use (6 atoms): 14 s on 4 vCPUs (AMD EPYC).", "The learned potential PET-OMat, screening and relaxations of candidate slabs, 3 runs (at most 112 atoms): from 40 s (1 face) to 3.9 min (7 faces) on 16 vCPUs, summing to 5.8 min.", "r²SCAN relaxation in a fixed cell, 7 runs (cell with vacuum): from 20 s (18 atoms, 49 k-points, 5 steps) to 2.4 min (36 atoms, 28 k-points, 7 steps) on 16 vCPUs, summing to 11 min.", "r²SCAN single point, 9 runs: from 20 s (12 atoms, 833 k-points) to 1.8 min (36 atoms, 60 k-points, cell with vacuum) on 16 vCPUs (AMD EPYC), summing to 8.3 min.", "r²SCAN single point, 2 runs (6 atoms): 54 s (1,500 k-points) and 96 s (1,680 k-points) on 4 vCPUs (AMD EPYC).", "Together these used 6.8 vCPU-hours.", "These runs were for 7 cuts of its faces together."]}}